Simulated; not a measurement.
{"formula": "PbF2", "space_group": "Fm-3m", "property": "the optical frequencies, with the atoms that move in each", "method": {"name": "lattice dynamics at Γ, starting from the crystal as relaxed in BEEF-vdW", "program": "VASP 6.6.1", "run_in": "BEEF-vdW", "as_run": ["VASP calculated the vibrations at Γ from displacements in BEEF-vdW, for the relaxed crystal."], "in_general": "The harmonic frequencies at the zone centre of the primitive cell are calculated in the ground state's own method and magnetic order, for a metal or an insulator. They leave out the longitudinal shift, anharmonicity and the rest of the zone, so they can't show that a crystal is stable. Against 15 or more crystals' measurements, r²SCAN's and HSE06's highest frequency was typically 2 or 3% off, more if soft. Our DFT code gives the force constants, or VASP the forces on displaced atoms, from which our own scripts take them. The scripts impose the crystal's symmetry and the acoustic sum rule, and find the modes."}, "notes": ["VASP calculated the vibrations at Γ from displacements in BEEF-vdW, for the relaxed crystal."], "values": {"lowest_optical_vibration_at_Γ_in_cm⁻¹": 91, "highest_vibration_at_Γ_without_the_longitudinal_shift_in_cm⁻¹": 234}, "structure": {"cell": {"a": 6.06}, "sites": [["Pb", "4a", 0, 0, 0], ["F", "8c", 0.25, 0.25, 0.25]], "relaxed_in": "BEEF-vdW", "starting_structure": "a measured one from the Crystallography Open Database"}, "notes_on_the_results": {"notes": ["Optical vibrations at Γ in cm⁻¹, each with the element that has the largest share of its kinetic energy: 91 (×3, 85% F), 234 (×3, 100% F). In a polar crystal these are the transverse frequencies.", "Each element's frequency in cm⁻¹, if one of its atoms moved in every primitive cell, all in step, with the other atoms held, as a root mean square over sites and directions: Pb 36 and F 176. The root mean square of all the frequencies at Γ, with the three acoustic ones as zero, is 145 cm⁻¹."]}, "run_times": {"this_calculation": ["VASP, BEEF-vdW forces in one displaced cell for Γ phonons, 2 runs (3 atoms, 6×6×6 k-mesh): 24 to 26 s each on 16 vCPUs (Intel Xeon)."]}}